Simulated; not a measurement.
{"formula": "Zn2GaPN4", "space_group": "I-4", "property": "point defect", "of": {"defect": "O on N's site"}, "method": {"name": "r²SCAN supercell at one k-point, searched from several starting structures in PBEsol, corrected for its size, and set against HSE06's band edges", "program": "VASP 6.6.1, with our DFT code for the band edges and the permittivity, and pydefect 0.10.1 for the correction", "known_error": "Twenty donors' levels were 0.15 eV from measured ones on average, but the seven deeper than 0.1 eV were 0.4 off and the worst 1.4; formation energies were 0.5 eV off for Schottky and Frenkel pairs, nearly all in halides, and a like calculation of neutral oxygen vacancies was 0.8 eV off."}, "notes": ["Charges from +1 to −1 were calculated, in a supercell of 80 atoms whose images lie 9.6 Å apart. There, at one mean-value k-point, away from Γ, VASP relaxed nine defect structures with PBEsol, and then, with r²SCAN, the best at each charge that the defect held. A relaxation stops, often at its first step in the second functional, once it is predicted to gain under 4 meV more in the first or 8 meV in the second, and that gain is counted. One that runs out of steps may have up to 50 meV left. The size correction (after Kumagai and Oba) uses a static permittivity of 9.9 to 10.0 by axis.", "The remaining notes are on the crystal's structure and ground state.", "The gap in r²SCAN is typically 20 to 30% too narrow, by our tests."], "caution": "Some of these results are doubtful; see the notes after them.", "structure": {"cell": {"a": 4.471, "c": 8.479}, "sites": [["Zn", "2a", 0, 0, 0], ["Zn", "2c", 0, 0.5, 0.25], ["Ga", "2b", 0, 0, 0.5], ["P", "2d", 0, 0.5, 0.75], ["N", "8g", 0.2047, 0.7216, 0.6363]], "relaxed_in": "r²SCAN", "starting_structure": "a calculated one from the Alexandria database"}, "values": {"host_band_gap_eV": 3.88, "stable_charges": [1, -1], "further_charges_may_be_stable": true, "transition_levels": [{"charges": "+1/-1", "above_valence_band_eV": 3.8, "below_conduction_band_eV": 0.08}], "formation_energy_with_fermi_level_at_valence_band_top_eV": {"+1": -1.68, "-1": 5.91}, "formation_energy_with_fermi_level_in_mid_gap_eV": 0.26, "growth_for_these_energies": {"chemical_potentials_from_elements_at_0_K_eV": {"O": -3.33, "N": -0.92}, "in_equilibrium_with": ["elemental Zn", "solid GaN from the Materials Project", "solid Zn₃P₂ from the Materials Project", "solid ZnGa₂O₄ from the Materials Project"]}}, "ground_state": {"method": "r²SCAN", "program": "our DFT code", "energy_above_hull_meV_per_atom": 12, "magnetic_order": "none"}, "notes_on_the_results": {"notes": ["Aligned by the mean electrostatic potential, HSE06's valence-band top lies 0.68 eV below r²SCAN's, and its conduction-band bottom 0.31 eV above r²SCAN's, whose gap is 2.89 eV with the supercell's settings. Unless it is said below, a deep level stays put while those edges move, so its depth changes by that edge's shift.", "The level (+1/−1) is where those two charges cross, but the charge 0 may be stable between them, since the search for a trapped electron found only one that has at most a quarter of its orbital on any one atom, and whose depth this method can't give. The charge of −1 may not be stable at all, since the state at a charge of 0 may lie lower.", "At a charge of +1, it has 1 P at 1.65 Å, 1 Ga at 2.01 Å and 1 Zn at 2.17 Å, where N had 1 P at 1.66 Å, 1 Ga at 1.93 Å and 2 Zn at 2.02 to 2.05 Å (of which 1 Zn is now 2.28 Å away). At a charge of −1, it has 1 P at 1.54 Å and 1 Zn at 2.01 Å, where N had 1 P at 1.66 Å, 1 Ga at 1.93 Å and 2 Zn at 2.02 to 2.05 Å (of which 1 Zn is now 2.46 Å away and 1 Ga is now 2.16 Å away), and lies 0.5 Å off the site.", "By these energies the crystal can't form from N₂ at 1000 K and 1 bar (−1.03 eV for N), so the growth that needs the least of that gas is taken, whether or not it is the best.", "These further numbers aren't settled. A state at a charge of 0 isn't counted, since a carrier might trap itself more deeply. If it is counted, then by r²SCAN's own states, at +1, 0 and −1, (+1/0) lies 0.29 eV inside the conduction band. A carrier in a wide orbital is counted from its band edge there, and moves with it from r²SCAN to HSE06. The energy of an electron in a wide orbital depends on the cell. At its one k-point, the perfect crystal's lowest empty level lies 0.68 eV above the conduction-band bottom. At a charge of 0 the search for a trapped electron found one that is bound by 0.12 eV, but only 18% of it lies on its leading atom. The distortion that traps the electron costs 0.93 eV, so that its light would peak at 2.84 eV.", "With the Fermi level less than 1.68 eV above the valence-band top its energy is below zero, so it would form until it had pushed the Fermi level back.", "The level (+1/−1) lies inside r²SCAN's own conduction band, and would leave the gap if it moved with that edge to HSE06's. The level (+1/−1) lies so near the conduction-band bottom that the charge −1 may not be stable. Only the nearest neighbours are listed, so longer bonds may be left out. HSE06 often makes so wide a gap too narrow, by a few tenths of an eV or, in the widest, by over 2 eV, so levels may lie further from one edge or both than is given, and one just inside the true gap may be missed. The edges' error also passes into the formation energies of charged states, and of those with a shallow or localised carrier.", "The remaining notes are on the crystal's structure and ground state.", "The crystal lies 12 meV per atom above another structure of this formula, one from our own calculations in space group Pc."]}, "run_times": {"this_property": ["Our DFT code, r²SCAN single point (8 atoms, 5×5×5 k-mesh): 6 s on 4 vCPUs (AMD EPYC).", "Our DFT code, HSE06 single point with band energies (8 atoms, 5×5×5 k-mesh, bands at 3 k-points): 32 s on 16 vCPUs (AMD EPYC).", "Our DFT code, r²SCAN single point with band energies (8 atoms, 245 k-points, bands at 4 k-points): 9 s on 4 vCPUs (AMD EPYC).", "Our DFT code, r²SCAN DFPT Γ-point phonons, permittivity and Born charges with their ground state (8 atoms, 5×5×5 k-mesh, further k-points of its own for the field's response): 9 s on 16 vCPUs (AMD EPYC).", "pydefect, finite-size charge corrections, 15 runs: 2 to 4 s each on 4 vCPUs (AMD EPYC), summing to 45 s.", "Its runs, timed or not, include those on the perfect crystal, and any on an element, but not those behind its hull of competing phases."]}}